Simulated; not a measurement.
{"material": "VNi₂Ga on diamond(001)", "family": "contacts to diamond", "design": {"semiconductor": "diamond", "face": "(001)", "contact": "VNi2Ga", "termination": null}, "name": "VNi₂Ga on diamond(001)", "semiconductor": "diamond", "semiconductor_face": "(001)", "contact": "VNi2Ga", "contact_structure": "relaxed from COD 1522462", "contact_space_group": "Fm-3m", "spin": "none, so any magnetic order is left out", "terminating_element": null, "segregated_element": null, "method": "Periodic cells of alternating semiconductor and contact, each with two interfaces and its own orientation of the contact, which takes the strain. The learned potential PET-MAD chose each cell's endings and arrangement. Our DFT code then relaxed all but the semiconductor's middle in r²SCAN (PAW, 480 eV). A barrier joins r²SCAN's Fermi level to the bulk's HSE06 band edges through the electrostatic potential in that middle, with spin–orbit coupling in the valence edge. It and the interface energy are means of the cell's two interfaces. The interface energy is against the bulk semiconductor and the strained contact, whose strain energy is the learned potential's, at the chemical potentials given, which are in the middle of any range that is left free, and against the pure element for any added atoms. That with no reservoir has each cell at the potentials that favour it least, of those that the two crystals allow. A relaxation has settled once its forces are under 0.12 eV/Å and the next step promises under 0.03 eV, or once they are under 0.35 eV/Å and two steps have gained under 0.03 eV.", "check_against_measurements": {"summary": "This method failed its comparison with measurements on such contacts. Against published hole barriers of 38 contacts on bare or terminated diamond, it was 0.62 eV off (root mean square), and 0.31 eV too high on average. The difference between two contacts or terminations was 0.66 eV off, which ties with the 0.67 eV of predicting none. Compounds and interface energies are unchecked. That comparison came before terminated faces were made to keep their order, and a rerun of most of those cases was no better. The calculated gap is 5.30 eV, against a measured 5.47 (as quoted by Baumann and Nemanich, Journal of Applied Physics 83, 2072, 1998). So these values are this method's, and aren't known to be a real contact's.", "properties": {}}, "notes": ["with one cell, the barrier is that of the arrangement found, and another search could give a different one", "every interface is clean and at 0 K; the search lets the outer 3 to 4 Å of each crystal mix, which for a reactive metal can take up most or all of the contact, as that may be only 11 Å thick", "the search is short and can miss the lowest arrangement, and the barriers have no image lowering or band bending", "the k-mesh is shifted to leave out the zone's centre, so states at a band's very edge aren't sampled; a negative barrier means that the Fermi level lies in the band, and its size is rough", "VASP supplied the band edges' small steps from the k-mesh to the true extrema, and the spin–orbit shift"], "electron_barrier_eV": 3.87, "hole_barrier_eV": 1.43, "hse06_band_gap_eV": 5.3, "interface_energy_J_per_m2": 4.3, "interface_energy_with_no_reservoir_J_per_m2": 4.51, "values_are": "means over the cells", "cells_without_a_result": 0, "barrier_standard_error_eV": 0.14, "barrier_standard_error_is": "from the 0.14 eV by which such a contact's cells usually scatter", "chemical_potentials_against_the_elements_eV": {"C": 0.0, "V": -0.41, "Ni": -0.2, "Ga": -0.41}, "cells": [{"contact_face": "(100)", "contact_strains_percent": [-1.9, -1.9], "area_angstrom2": 31.7, "formula": "C106Ga10Ni16V10", "electron_barrier_eV": 3.87, "hole_barrier_eV": 1.43, "interface_energy_J_per_m2": 4.3, "rough_electron_barriers_at_the_semiconductors_upper_and_lower_faces_from_the_field_in_its_middle_eV": [3.96, 3.77], "k_mesh": [6, 6, 1], "largest_force_eV_per_angstrom": 0.33, "relaxation_settled": true, "thickest_mixed_layer_angstrom": 0.0, "contact_atoms": 36, "contact_atoms_over_3.6_angstrom_from_the_semiconductors": 22, "structure_from_the_learned_potential": {"lattice_angstrom": [[2.518, 5.035, 0.0], [-5.035, 2.518, 0.0], [2.552, 0.156, 33.155]], "species": ["Ga", "V", "V", "Ga", "Ni", "Ni", "Ni", "Ni", "Ga", "Ga", "V", "V", "C", "C", "C", "C", "C", "C", "C", "C", "C", "C", "C", "C", "C", "C", "C", "C", "C", "C", "C", "C", "C", "C", "C", "C", "C", "C", "C", "C", "C", "C", "C", "C", "C", "C", "C", "C", "C", "C", "C", "C", "C", "C", "C", "C", "C", "C", "C", "C", "C", "C", "C", "C", "C", "C", "C", "C", "C", "C", "C", "C", "C", "C", "C", "C", "C", "C", "C", "C", "C", "C", "C", "C", "C", "C", "C", "C", "C", "C", "C", "C", "C", "C", "C", "C", "C", "C", "C", "C", "C", "C", "C", "C", "C", "C", "C", "C", "C", "C", "C", "C", "C", "C", "C", "C", "C", "C", "V", "Ga", "Ga", "V", "Ni", "Ni", "Ni", "Ni", "V", "Ga", "V", "Ga", "Ni", "Ni", "Ni", "Ni", "V", "V", "Ga", "Ga", "Ni", "Ni", "Ni", "Ni"], "cartesian_positions_angstrom": [[-1.407, 2.168, -13.711], [-3.906, 3.437, -13.638], [-0.109, 4.743, -13.635], [-2.632, 6.0, -13.553], [0.4, 2.774, -12.231], [-1.988, 4.08, -12.229], [-0.646, 6.616, -12.126], [1.811, 5.386, -12.118], [-3.844, 3.558, -10.764], [-0.005, 4.54, -10.709], [-2.63, 6.043, -10.636], [-1.425, 2.37, -10.303], [-0.663, 6.431, -10.116], [-1.241, 3.755, -8.917], [1.403, 3.785, -8.901], [-1.362, 6.308, -8.866], [-4.244, 3.773, -8.797], [-0.792, 1.254, -8.769], [-1.28, 5.013, -8.065], [1.316, 5.024, -8.034], [1.208, 2.53, -8.033], [-1.218, 2.531, -8.015], [-3.854, 2.516, -7.993], [-2.535, 2.52, -7.152], [0.012, 5.05, -7.152], [-2.538, 5.004, -7.134], [0.013, 2.572, -7.069], [-2.524, 7.514, -7.05], [-2.525, 3.767, -6.241], [-2.52, 1.263, -6.256], [0.005, 3.802, -6.219], [-2.526, 6.271, -6.21], [-0.005, 1.261, -6.208], [-1.267, 1.266, -5.341], [-1.258, 6.283, -5.344], [-1.262, 3.786, -5.341], [-3.781, 3.775, -5.332], [1.258, 3.776, -5.325], [-3.773, 2.514, -4.449], [-1.261, 2.52, -4.449], [1.262, 5.037, -4.446], [-3.778, 5.037, -4.442], [-1.259, 5.037, -4.446], [0.0, 5.036, -3.561], [-2.518, 2.518, -3.561], [-2.518, 5.036, -3.561], [0.0, 0.0, -3.561], [0.0, 2.518, -3.561], [0.0, 6.294, -2.67], [-2.518, 3.777, -2.67], [-2.518, 6.294, -2.67], [0.0, 1.259, -2.67], [0.0, 3.777, -2.67], [1.259, 3.777, -1.78], [-1.259, 1.259, -1.78], [-1.259, 3.777, -1.78], [-1.259, 6.294, -1.78], [-3.777, 3.777, -1.78], [1.259, 5.036, -0.89], [-1.259, 2.518, -0.89], [-1.259, 5.036, -0.89], [-3.777, 2.518, -0.89], [1.259, 2.518, -0.89], [-2.518, 5.036, 0.0], [0.0, 0.0, 0.0], [0.0, 2.518, 0.0], [0.0, 5.036, 0.0], [-2.518, 2.518, 0.0], [-2.518, 6.294, 0.89], [0.0, 1.259, 0.89], [0.0, 3.777, 0.89], [-2.518, 1.259, 0.89], [-2.518, 3.777, 0.89], [-1.259, 3.777, 1.78], [-1.259, 6.294, 1.78], [-3.777, 3.777, 1.78], [1.259, 3.777, 1.78], [-1.259, 1.259, 1.78], [-1.259, 5.036, 2.67], [-3.777, 2.518, 2.67], [1.259, 2.518, 2.67], [1.259, 5.036, 2.67], [-1.259, 2.518, 2.67], [0.0, 2.518, 3.561], [0.0, 5.036, 3.561], [-2.518, 2.518, 3.561], [-2.518, 5.036, 3.561], [0.0, 0.0, 3.561], [-0.0, 3.776, 4.441], [-2.52, 3.775, 4.45], [-0.001, 6.295, 4.453], [-2.51, 6.296, 4.448], [-0.001, 1.258, 4.452], [1.266, 3.778, 5.328], [-1.262, 3.775, 5.329], [-1.261, 1.26, 5.344], [-1.247, 6.299, 5.349], [-3.788, 3.778, 5.343], [1.236, 2.525, 6.206], [-1.24, 5.03, 6.202], [-1.283, 2.522, 6.235], [1.294, 5.035, 6.234], [-3.774, 2.522, 6.269], [-2.519, 5.038, 7.025], [0.07, 5.012, 7.089], [-0.069, 2.537, 7.106], [-2.531, 2.541, 7.178], [-2.494, 7.541, 7.183], [-2.522, 3.874, 8.016], [0.007, 3.787, 8.022], [-2.508, 6.203, 8.019], [0.014, 6.247, 8.033], [-0.022, 1.318, 8.072], [-1.25, 5.843, 8.798], [-3.783, 4.238, 8.828], [1.263, 3.326, 8.827], [-1.242, 4.216, 8.827], [-1.259, 1.243, 8.911], [0.038, 6.148, 10.366], [-2.671, 7.274, 10.674], [-1.344, 3.566, 10.719], [1.156, 2.347, 10.742], [-3.233, 2.844, 12.011], [0.474, 4.37, 12.137], [-1.944, 5.49, 12.169], [-0.725, 1.679, 12.169], [-1.374, 3.593, 13.57], [-3.863, 4.85, 13.552], [-2.591, 7.39, 13.605], [-0.096, 6.155, 13.692], [-2.027, 5.464, 15.058], [-0.673, 1.747, 15.101], [0.541, 4.188, 15.026], [-3.244, 3.042, 15.129], [-0.1, 6.107, 16.525], [-3.867, 4.888, 16.602], [-2.621, 7.364, 16.551], [-1.331, 3.634, 16.575], [-3.218, 2.925, 18.008], [0.536, 4.3, 18.095], [-0.784, 1.697, 17.994], [-1.933, 5.524, 18.098]]}, "structure_relaxed_in_r2scan": {"lattice_angstrom": [[2.518, 5.035, 0.0], [-5.035, 2.518, 0.0], [2.482, 0.121, 33.269]], "species": ["Ga", "V", "V", "Ga", "Ni", "Ni", "Ni", "Ni", "Ga", "Ga", "V", "V", "C", "C", "C", "C", "C", "C", "C", "C", "C", "C", "C", "C", "C", "C", "C", "C", "C", "C", "C", "C", "C", "C", "C", "C", "C", "C", "C", "C", "C", "C", "C", "C", "C", "C", "C", "C", "C", "C", "C", "C", "C", "C", "C", "C", "C", "C", "C", "C", "C", "C", "C", "C", "C", "C", "C", "C", "C", "C", "C", "C", "C", "C", "C", "C", "C", "C", "C", "C", "C", "C", "C", "C", "C", "C", "C", "C", "C", "C", "C", "C", "C", "C", "C", "C", "C", "C", "C", "C", "C", "C", "C", "C", "C", "C", "C", "C", "C", "C", "C", "C", "C", "C", "C", "C", "C", "C", "V", "Ga", "Ga", "V", "Ni", "Ni", "Ni", "Ni", "V", "Ga", "V", "Ga", "Ni", "Ni", "Ni", "Ni", "V", "V", "Ga", "Ga", "Ni", "Ni", "Ni", "Ni"], "cartesian_positions_angstrom": [[-1.397, 2.138, -13.777], [-3.918, 3.442, -13.684], [-0.092, 4.739, -13.686], [-2.627, 6.003, -13.616], [0.388, 2.8, -12.276], [-1.986, 4.064, -12.284], [-0.656, 6.663, -12.166], [1.848, 5.356, -12.122], [-3.83, 3.56, -10.768], [-0.012, 4.589, -10.741], [-2.646, 6.014, -10.653], [-1.394, 2.403, -10.282], [-0.702, 6.456, -10.137], [-1.253, 3.775, -8.944], [1.43, 3.775, -8.893], [-1.383, 6.319, -8.869], [-4.242, 3.785, -8.822], [-0.8, 1.249, -8.784], [-1.275, 5.021, -8.076], [1.322, 5.026, -8.031], [1.217, 2.529, -8.04], [-1.222, 2.541, -8.025], [-3.853, 2.524, -8.008], [-2.53, 2.515, -7.168], [0.01, 5.049, -7.164], [-2.526, 4.998, -7.145], [0.007, 2.571, -7.088], [-2.514, 7.521, -7.056], [-2.523, 3.762, -6.25], [-2.52, 1.262, -6.26], [0.0, 3.801, -6.227], [-2.52, 6.267, -6.218], [-0.001, 1.265, -6.214], [-1.262, 1.262, -5.345], [-1.256, 6.274, -5.343], [-1.266, 3.779, -5.343], [-3.778, 3.769, -5.338], [1.258, 3.773, -5.326], [-3.775, 2.508, -4.456], [-1.26, 2.515, -4.455], [1.258, 5.039, -4.448], [-3.778, 5.026, -4.446], [-1.256, 5.028, -4.451], [0.0, 5.036, -3.561], [-2.518, 2.518, -3.561], [-2.518, 5.036, -3.561], [0.0, 0.0, -3.561], [0.0, 2.518, -3.561], [0.0, 6.294, -2.67], [-2.518, 3.777, -2.67], [-2.518, 6.294, -2.67], [0.0, 1.259, -2.67], [0.0, 3.777, -2.67], [1.259, 3.777, -1.78], [-1.259, 1.259, -1.78], [-1.259, 3.777, -1.78], [-1.259, 6.294, -1.78], [-3.777, 3.777, -1.78], [1.259, 5.036, -0.89], [-1.259, 2.518, -0.89], [-1.259, 5.036, -0.89], [-3.777, 2.518, -0.89], [1.259, 2.518, -0.89], [-2.518, 5.036, 0.0], [0.0, 0.0, 0.0], [0.0, 2.518, 0.0], [0.0, 5.036, 0.0], [-2.518, 2.518, 0.0], [-2.518, 6.294, 0.89], [0.0, 1.259, 0.89], [0.0, 3.777, 0.89], [-2.518, 1.259, 0.89], [-2.518, 3.777, 0.89], [-1.259, 3.777, 1.78], [-1.259, 6.294, 1.78], [-3.777, 3.777, 1.78], [1.259, 3.777, 1.78], [-1.259, 1.259, 1.78], [-1.259, 5.036, 2.67], [-3.777, 2.518, 2.67], [1.259, 2.518, 2.67], [1.259, 5.036, 2.67], [-1.259, 2.518, 2.67], [0.0, 2.518, 3.561], [0.0, 5.036, 3.561], [-2.518, 2.518, 3.561], [-2.518, 5.036, 3.561], [0.0, 0.0, 3.561], [0.0, 3.776, 4.446], [-2.523, 3.773, 4.453], [0.002, 6.298, 4.457], [-2.512, 6.297, 4.453], [-0.005, 1.257, 4.448], [1.262, 3.776, 5.332], [-1.26, 3.779, 5.33], [-1.254, 1.262, 5.344], [-1.246, 6.307, 5.351], [-3.794, 3.772, 5.343], [1.242, 2.517, 6.201], [-1.229, 5.034, 6.196], [-1.277, 2.526, 6.235], [1.285, 5.037, 6.234], [-3.768, 2.528, 6.283], [-2.508, 5.034, 7.012], [0.07, 5.014, 7.103], [-0.059, 2.54, 7.11], [-2.518, 2.547, 7.193], [-2.503, 7.552, 7.186], [-2.511, 3.886, 8.016], [0.006, 3.786, 8.026], [-2.508, 6.202, 7.992], [0.024, 6.252, 8.034], [-0.026, 1.322, 8.075], [-1.265, 5.854, 8.775], [-3.774, 4.253, 8.798], [1.271, 3.316, 8.809], [-1.237, 4.23, 8.828], [-1.248, 1.226, 8.957], [-0.026, 6.083, 10.32], [-2.785, 7.181, 10.628], [-1.4, 3.527, 10.702], [1.092, 2.271, 10.734], [-3.316, 2.814, 11.941], [0.408, 4.303, 12.163], [-2.036, 5.425, 12.175], [-0.813, 1.647, 12.166], [-1.454, 3.543, 13.565], [-3.942, 4.777, 13.551], [-2.653, 7.35, 13.569], [-0.182, 6.121, 13.672], [-2.12, 5.432, 15.042], [-0.753, 1.7, 15.09], [0.499, 4.142, 15.009], [-3.31, 2.976, 15.181], [-0.162, 6.057, 16.562], [-3.932, 4.847, 16.61], [-2.699, 7.326, 16.58], [-1.376, 3.606, 16.585], [-3.262, 2.867, 18.013], [0.486, 4.262, 18.169], [-0.857, 1.668, 18.041], [-1.999, 5.489, 18.136]]}}], "notes_on_the_results": {"notes": ["the search could add or remove atoms at the chemical potentials given, as if from a reservoir, and the interface energy includes what that gained; had the two crystals been their only source, with pure elements left over, the same cells would give 4.51 J/m², or less if those elements reacted in turn"]}, "run_times": ["structure search with the learned potential PET-MAD (142 atoms): 813 s on 16 vCPUs (AMD EPYC).", "r²SCAN relaxation in our DFT code (142 atoms): 153 s on 16 vCPUs (Intel Xeon).", "r²SCAN single point in our DFT code (142 atoms): 1,000 s on 16 vCPUs (Intel Xeon)."]}